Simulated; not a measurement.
{"formula": "CrZrNbO6", "space_group": "P4_2nm", "property": "electronic permittivity and Born charges", "method": {"name": "HSE06 perturbation theory, with the ions held, on the structure from r²SCAN+U (U = 1 eV on Cr), in its magnetic order and averaged over that order's domains", "program": "dft", "known_error": "In our tests of HSE06 on 15 magnetic insulators, beside four in which it gave no value or didn't finish, the electronic permittivity was typically 6% from the measured one, and no crystal's mean error was much over 10%, except in two compounds of Eu, whose values were 20 and 51% too high."}, "notes": ["The indices and the reflectance, at normal incidence, hold well below the gap and above the vibrations, and the polarisability is by Clausius and Mossotti's relation. A single permittivity is a mean over directions, and the single index and the reflectance follow from the mean electronic permittivity. The principal indices are listed lowest first, and the birefringence is their spread.", "Tensors have x along a and y in the plane of a and b, and a Born tensor is that of the atom at its site's listed position, with a row for each direction of the field. An element's sites are numbered in the structure's order.", "The structure's stability wasn't tested in HSE06.", "The remaining notes are on the crystal's structure and ground state.", "In our tests on oxides, the gap in r²SCAN with a U missed measured ones by 0.5 eV on average, and was about as often too wide as too narrow.", "r²SCAN+U can choose the wrong magnetic order, or give one to a crystal that really has none."], "values": {"electronic_permittivity": 5.04, "refractive_index": 2.24, "principal_refractive_indices": [2.199, 2.199, 2.334], "birefringence": 0.135, "reflectance_below_the_gap": 0.147, "electronic_polarisability_Å3_per_formula_unit": 14.2, "electronic_permittivity_tensor": [[4.84, 0, 0], [0, 4.84, 0], [0, 0, 5.45]], "born_charges_e": [{"site": "Cr", "mean": 3.67, "tensor": [[3.45, -0.54, 0], [-0.54, 3.45, 0], [0, 0, 4.1]]}, {"site": "Zr", "mean": 5.93, "tensor": [[5.6, -0.78, 0], [-0.78, 5.6, 0], [0, 0, 6.59]]}, {"site": "Nb", "mean": 7.25, "tensor": [[6.89, -0.83, 0], [-0.83, 6.89, 0], [0, 0, 7.96]]}, {"site": "O1", "mean": -2.83, "tensor": [[-2.63, -1.41, -0.41], [-1.41, -2.63, -0.41], [-0.34, -0.34, -3.24]]}, {"site": "O2", "mean": -2.75, "tensor": [[-2.4, -1.19, 0.46], [-1.19, -2.4, 0.46], [0.32, 0.32, -3.46]]}, {"site": "O3", "mean": -2.84, "tensor": [[-2.94, -1.73, 0.23], [-1.73, -2.94, 0.23], [0.16, 0.16, -2.63]]}]}, "structure": {"cell": {"a": 4.724, "c": 9.301}, "sites": [["Cr", "2a", 0, 0, 0], ["Zr", "2a", 0, 0, 0.3303], ["Nb", "2a", 0, 0, 0.6655], ["O", "4c", 0.1875, 0.1875, 0.8337], ["O", "4c", 0.1989, 0.1989, 0.5098], ["O", "4c", 0.2002, 0.2002, 0.1609]], "relaxed_in": "r²SCAN+U (U = 1 eV on Cr)", "starting_structure": "a calculated one from the Alexandria database"}, "ground_state": {"method": "r²SCAN+U", "program": "dft", "energy_above_hull_meV_per_atom": 40, "magnetic_order": "antiferromagnetic"}, "run_times": {"this_property": ["HSE06 single point (36 atoms, 12 k-points, spin-polarised): 53 s on 16 vCPUs (AMD EPYC).", "HSE06 DFPT permittivity and Born charges with their ground state (36 atoms, 12 k-points, further k-points of its own for the field's response, spin-polarised): 11 min on 32 vCPUs (Intel Xeon).", "Together these used 6.4 vCPU-hours."]}}